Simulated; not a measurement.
{"series": "A molecule breaks one of a surface atom's bonds (the etchant: F₂; the proton's relay: none; the surface: Si₀.₅Ge₀.₅(100)-(2×1), with one F on each dimer atom; the site: 6; the atom's end groups: F; the atom's bonds to the solid: 3; the kind of bond: one to the solid)", "what_changes": "the bond", "about": "These values are gathered from the members' own records, and the series may have further members that aren't given here. A pair of members is compared in the methods that have both. The methods disagree on it if two put it in opposite orders, each by more than any stated margin, and it's otherwise too close to tell if one is within that margin. Signs are counted likewise. A percentage is null where the mean size is within the margin. Agreement between methods doesn't show that they're right.", "quantities": [{"quantity": "the reaction energy, in eV", "methods_and_checks": ["Plane-wave PAW DFT on slabs in VASP 6.6.1, with no zero-point terms. A learned potential proposed the structures, r²SCAN+rVV10 converged them, and any other method is a single point on those. Where 17 saddles from the same search were set against experiments, mostly for small molecules on silicon and metals, r²SCAN+rVV10's energy from the gas was off by 0.38 eV on average (70% of their mean size), and too low in 16. Against seven measured activation energies of eliminations from silanes, halodisilanes and germanes in the gas, r²SCAN+rVV10 with zero-point terms was off by 0.18 eV on average (8%), and missed our mark on the changes between like reactions (0.28 eV off, or about 100% of their mean size). On those molecules ωB97M-V (7%) and CCSD(T) (5%) met our marks. The highest step of one atom's removal didn't predict the measured activation energies of eight whole etches of Si and SiO₂, and missed our mark. Three of those, all by halogens or their atoms, had a stage for which no path to a stable product was found, and the other five were off by 0.8 eV on average (about 80%). These checks, and any counts of repeated searches, are from calculations in our DFT code, another code. The quickest 26 of 28 steps that were searched afresh in both codes had the same sort of outcome, though in one a search found only a part of the path. Their r²SCAN+rVV10 barriers and other energies differed by a mean 0.018 eV (under 2%), and by at most 0.05 eV but for two reaction energies (0.13 and 0.28 eV), whose searches probably found different products. The other 2 weren't compared. RPBE has no dispersion term, so can put a state that dispersion binds, as it does a large adsorbed molecule, far too high. The methods' agreement is therefore also counted without it."], "members": [{"member": "to *GeF (a dimer bond)", "note": "Its own record lists a doubt. A search for the etchant's first reaction there has a record of its own.", "r²SCAN+rVV10": -7.74, "HSE06-D3(BJ)": -7.46, "rev-vdW-DF2": -7.26, "RPBE": -6.58}, {"member": "to *Si (a back bond)", "note": "Its own record lists a doubt.", "r²SCAN+rVV10": -7.37, "HSE06-D3(BJ)": -7.03, "rev-vdW-DF2": -6.95, "RPBE": -6.3}], "agreement": {"margin": 0.03, "all methods but RPBE": {"on_each_member's_sign": {"agree": 2, "disagree": 0}, "on_each_pair's_order": {"agree": 1, "disagree": 0}}, "all methods": {"on_each_member's_sign": {"agree": 2, "disagree": 0}, "on_each_pair's_order": {"agree": 1, "disagree": 0}}, "HSE06-D3(BJ) against r²SCAN+rVV10": {"on_each_member's_sign": {"agree": 2, "disagree": 0}, "on_each_pair's_order": {"agree": 1, "disagree": 0}, "mean_difference": 0.31, "mean_absolute_difference_as_percent_of_the_mean_size": 4.1, "mean_absolute_difference_in_changes_between_members_as_percent_of_their_mean_size": 16.2}, "rev-vdW-DF2 against r²SCAN+rVV10": {"on_each_member's_sign": {"agree": 2, "disagree": 0}, "on_each_pair's_order": {"agree": 1, "disagree": 0}, "mean_difference": 0.45, "mean_absolute_difference_as_percent_of_the_mean_size": 6.0, "mean_absolute_difference_in_changes_between_members_as_percent_of_their_mean_size": 16.2}, "RPBE against r²SCAN+rVV10": {"on_each_member's_sign": {"agree": 2, "disagree": 0}, "on_each_pair's_order": {"agree": 1, "disagree": 0}, "mean_difference": 1.12, "mean_absolute_difference_as_percent_of_the_mean_size": 14.8, "mean_absolute_difference_in_changes_between_members_as_percent_of_their_mean_size": 24.3}}}]}